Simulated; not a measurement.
{"material": "amorphous Al₆₂P₂₅Na₁₃ oxide", "nominal_atomic_percent": {"Al": 23.66, "Na": 4.96, "O": 61.83, "P": 9.54}, "how_its_cells_were_made": "The learned potential PET-MAD-S 1.6 cooled 6 melts of about 100 atoms (starting temperature 3600 to 4200 K) at 79 to 92 K/ps, with its pressure corrected to DFT's, to 45% of their starting temperature, and then to 300 K in a few ps. VASP, in r²SCAN+rVV10 without spin, then relaxed each glass's atoms and volume at 0 K. Springs kept the hot anions from pairing. So fast a quench leaves more disorder than a real glass has, and the composition may really crystallise or unmix.", "cell": "Number 4 of 6. One cell's values scatter about the glass's.", "atoms_in_the_cell": {"Al": 23, "Na": 5, "O": 62, "P": 10}, "structure": {"method": "A learned potential's quench, last relaxed in r²SCAN+rVV10 by our DFT code.", "cubic_cell_side_angstrom": 10.79, "positions_angstrom": {"Al": [[5.42, 9.43, 10.67], [10.15, 5.47, 3.24], [3.36, 8.25, 3.57], [4.31, 6.26, 10.56], [8.94, 8.47, 8.19], [9.06, 1.7, 5.43], [3.73, 8.53, 6.76], [6.69, 7.19, 6.41], [3.47, 3.08, 0.7], [7.18, 10.08, 6.03], [2.25, 4.84, 9.0], [4.9, 5.61, 7.58], [8.84, 10.03, 3.5], [1.16, 7.23, 6.82], [5.87, 3.7, 9.55], [8.66, 2.33, 9.82], [3.82, 2.67, 7.35], [5.68, 2.73, 1.83], [10.53, 4.26, 0.46], [7.85, 4.05, 7.31], [3.15, 2.62, 4.09], [7.04, 6.82, 10.4], [1.25, 2.47, 9.66]], "Na": [[10.29, 7.59, 0.54], [2.22, 5.72, 2.02], [6.6, 4.61, 4.59], [1.38, 0.46, 1.67], [2.1, 9.94, 8.93]], "O": [[5.11, 7.39, 7.15], [10.08, 9.8, 8.05], [7.77, 8.58, 6.85], [8.73, 0.04, 1.96], [0.12, 4.11, 4.07], [8.32, 0.09, 4.99], [1.89, 6.09, 5.64], [10.73, 5.6, 1.63], [4.19, 10.01, 7.55], [8.18, 7.85, 9.59], [6.47, 10.17, 1.06], [5.23, 2.74, 0.12], [0.12, 2.92, 1.84], [5.19, 8.25, 2.93], [9.49, 4.71, 7.54], [5.53, 7.69, 10.66], [8.56, 3.99, 0.79], [5.02, 3.85, 8.0], [8.02, 2.98, 5.96], [2.37, 3.2, 8.3], [4.56, 1.44, 8.42], [7.72, 1.35, 0.12], [0.97, 5.64, 8.03], [10.45, 9.39, 3.54], [3.68, 6.48, 3.85], [7.68, 8.73, 3.26], [4.04, 2.6, 2.47], [10.3, 1.08, 6.54], [1.49, 7.72, 3.4], [10.02, 6.97, 4.08], [8.47, 4.96, 3.15], [2.96, 9.33, 2.16], [3.64, 5.89, 8.9], [5.98, 10.3, 9.26], [7.66, 6.29, 1.19], [3.37, 8.86, 5.15], [3.68, 9.66, 10.63], [2.35, 1.9, 0.12], [1.54, 2.0, 3.65], [1.27, 9.16, 0.29], [3.01, 7.33, 0.58], [1.38, 4.29, 10.39], [7.5, 3.34, 8.92], [6.84, 5.52, 7.01], [2.33, 8.09, 7.69], [3.75, 4.81, 0.62], [0.72, 0.94, 8.72], [6.61, 6.98, 4.65], [6.72, 1.46, 2.39], [6.02, 5.44, 9.89], [10.08, 7.15, 7.73], [2.74, 4.32, 4.1], [6.38, 0.42, 7.04], [6.03, 9.33, 5.01], [4.18, 5.18, 5.96], [9.86, 1.87, 3.88], [10.28, 2.84, 10.07], [6.41, 4.29, 2.14], [8.94, 1.1, 8.59], [9.94, 5.67, 9.85], [0.44, 8.38, 5.67], [3.75, 2.28, 5.67]], "P": [[10.23, 0.55, 7.98], [7.42, 0.54, 1.35], [5.27, 0.14, 8.07], [3.12, 5.55, 4.92], [10.24, 5.72, 8.38], [6.35, 8.31, 3.88], [0.26, 8.12, 4.18], [7.8, 4.88, 1.77], [2.68, 8.84, 0.73], [0.22, 2.75, 3.34]]}}, "density": {"method": "The volume that VASP's r²SCAN+rVV10 gave after the learned potential's quench.", "known_error": "It was 4% from the measured density (root mean square) in 45 oxide glasses and dense films.", "g_per_cm3": 2.69}, "thermal_conductivity": {"method": "Calculated by the harmonic theory of Allen and Feldman, in r²SCAN+rVV10 without spin, by our plane-wave PAW DFT code. That relaxed the cell's atoms again at its volume, to 0.003 eV/Å, and found its force constants by perturbation theory, at 500 eV and Γ. They were interpolated to 4×4×4 wavevectors, with the long-ranged forces of the Born charges. A mode's diffusivity sums its couplings to the others by the heat flux, and we gave that sum's delta function a Gaussian's standard deviation of 1.5 meV, which is four spacings of the lower half of the modes. The modes have Bose–Einstein statistics, and the structure is frozen at every temperature. Anharmonicity, the long free paths of sound waves, any electrons' heat and a film's interfaces are left out.", "known_error": "It usually reads low, and it failed its check on films. For about 55 bulk oxide glasses at room temperature, it gave a median 0.8 of the measured value, and 0.65 to 1.1 for eight in ten. About a quarter of those were measured as diffusivities, which we multiplied by our own heat capacities. For 19 oxide and nitride films the median was 0.8 too, but that range was 0.5 to 1.6, and it predicted the changes between one laboratory's films no better than assuming none. In–Zn and In–Ga–Zn oxides read 0.45 to 0.75, and no oxide of Hf or Zr could be checked. Other temperatures are nearly unchecked, and the cold values can be much lower still, as Si₃N₄'s was at 100 K.", "at_300_k_w_per_m_k": 0.863, "along_x_y_and_z_at_300_k_w_per_m_k": [0.98, 0.824, 0.785], "by_temperature_w_per_m_k": {"100 K": 0.414, "150 K": 0.587, "200 K": 0.71, "250 K": 0.798, "300 K": 0.863, "400 K": 0.948, "500 K": 1.0, "600 K": 1.03}}, "dielectric_response": {"method": "Perturbation theory in r²SCAN+rVV10 by our DFT code, on a shifted 2×2×2 mesh, with the ions' part from the harmonic modes at Γ. One soft mode can dominate that part in a cell.", "known_error": "These weren't themselves checked against measurements. In 356 oxide cells both constants were a median 2% above those of a method in VASP, whose static constant erred by about 25% against measured oxides. That one was 1.6 to 1.8 times too high for five of nine films with much La or Zr, and only 0.4 to 0.6 of the four highest measured constants, those of Nb₂O₅, SrTa₂O₆, LaLuO₃ and a bismuth borate.", "electronic_dielectric_constant": 2.42, "static_dielectric_constant": 5.9, "mean_born_charges_e": {"Al": 2.71, "Na": 1.11, "O": -1.64, "P": 3.38}}, "run_times": ["r²SCAN+rVV10 relaxation, perturbation theory with a field and Allen–Feldman sums in our DFT code (100 atoms): 425 s on 16 vCPUs (AMD EPYC)."]}